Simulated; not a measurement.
{"formula": "SrAgSF", "space_group": "P4/nmm", "property": "point defect", "of": {"defect": "S vacancy"}, "method": {"name": "DD-RSH-CAM supercell at one k-point, with the atoms held where r²SCAN left them after a search in PBEsol, and corrected for its size", "program": "VASP 6.6.1, with our DFT code for the band gap and the permittivities, and pydefect 0.10.1 for the correction", "known_error": "Seven anion vacancies' levels were 0.2 eV from measured ones on average."}, "notes": ["Charges from +2 to 0 were calculated, in a supercell of 64 atoms whose images lie 11.5 Å apart. There, at one mean-value k-point, away from Γ, VASP relaxed six defect structures with PBEsol, and then, with r²SCAN, the best at each charge that the defect held. A relaxation stops, often at its first step in the second functional, once it is predicted to gain under 4 meV more in the first or 8 meV in the second, and that gain is counted. One that runs out of steps may have up to 50 meV left. The size correction (after Kumagai and Oba) uses a static permittivity of 11 to 26 by axis.", "The remaining notes are on the crystal's structure and ground state.", "r²SCAN puts Cu's and Ag's filled d levels too high, so such a compound's gap is typically 0.6 to 1.1 eV too narrow, and can close."], "caution": "Some of these results are doubtful; see the notes after them.", "values": {"host_band_gap_eV": 3.12, "stable_charges": [2, 1, 0], "further_charges_may_be_stable": true, "transition_levels": [{"charges": "+2/+1", "above_valence_band_eV": 1.44, "below_conduction_band_eV": 1.69}, {"charges": "+1/0", "above_valence_band_eV": 1.51, "below_conduction_band_eV": 1.61}]}, "structure": {"origin_choice": 2, "cell": {"a": 4.066, "c": 9.117}, "sites": [["Ag", "2a", 0.75, 0.25, 0], ["Sr", "2c", 0.25, 0.25, 0.345], ["S", "2c", 0.25, 0.25, 0.8067], ["F", "2b", 0.75, 0.25, 0.5]], "relaxed_in": "r²SCAN", "starting_structure": "a calculated one from the Materials Project"}, "ground_state": {"method": "r²SCAN", "program": "our DFT code", "energy_above_hull_meV_per_atom": 0, "magnetic_order": "none"}, "notes_on_the_results": {"notes": ["The perfect crystal gains by a distortion that a defect or a carrier set off in another calculation, so it is probably unstable at 0 K, and these numbers are for the undistorted form.", "VASP then ran DD-RSH-CAM on three of the defect's structures and on the perfect cell, with the atoms held. Those are the states that were stable in r²SCAN or might become so, and the hybrid hasn't tested any other charge. The valence-band top is the perfect cell's highest level, moved by r²SCAN's step from its k-point to the true top, and the gap of 3.1 eV is DD-RSH-CAM's by our DFT code. DD-RSH-CAM's share of exact exchange falls from 100% at short range to 21% at long range, which is the inverse of the crystal's electronic permittivity, and is half way between at 0.4 Å.", "As the Fermi level rises through the gap, the defect's charge goes from +2 to +1, then 0. (+2/+1) lies 1.44 eV above the valence-band top and 1.69 eV below the conduction-band bottom. (+1/0) lies 1.51 eV above the valence-band top and 1.61 eV below the conduction-band bottom. No negative state was found to be stable in the gap.", "Counting from the valence-band top, the study from r²SCAN's energies, in HSE06's gap of 2.3 eV, has (+2/+1) at 0.92 eV; (+1/0) at 0.92 eV. That puts (+2/+1) 1.39 eV and (+1/0) 1.39 eV below HSE06's conduction-band bottom.", "At a charge of +2, its 4 nearest Ag (at first 2.69 Å away) move about 0.15 Å outwards, and its 4 nearest Sr (at first 3.19 Å away) move about 0.1 Å outwards. At a charge of +1, with one unpaired electron and 74% of the atoms' spin on four Ag and four S, its 4 nearest Ag (at first 2.69 Å away) move about 0.05 Å inwards, and its 4 nearest Sr (at first 3.19 Å away) move about 0.1 Å outwards. At a charge of 0, its 4 nearest Ag (at first 2.69 Å away) move about 0.25 Å inwards, and its 4 nearest Sr (at first 3.19 Å away) move about 0.05 Å outwards.", "No run was made at a negative charge, since the search stops where PBEsol shows no level of the defect's own for more electrons, so such a state isn't ruled out.", "The charge +1 is stable by only 0.04 eV, which is within this method's error, so it may not be stable at all. In our tests on seven alkali halides, DD-RSH-CAM's gap was within 0.45 eV of the measured one in five, and 0.8 and 1.3 eV too wide in the two fluorides. So this gap may be too wide, and levels may lie nearer one edge or both than is given.", "Another form of this crystal is 3 meV per atom lower, so this one may be unstable to a distortion that this supercell can't hold."]}, "run_times": {"this_property": ["Our DFT code, r²SCAN DFPT permittivity and Born charges with their ground state (8 atoms, 100 k-points, further k-points of its own for the field's response): 54 s on 4 vCPUs (AMD EPYC).", "Our DFT code, RPA@r²SCAN dielectric matrix at one q-point with its ground state (8 atoms, 4 k-points, 629 empty bands, 150 eV screening cutoff): 10 s on 16 vCPUs (AMD EPYC).", "Our DFT code, DD-RSH-CAM single point (8 atoms, 64 k-points): 22 s on 16 vCPUs (AMD EPYC).", "Our DFT code, r²SCAN single point (8 atoms, 64 k-points): 5 s on 4 vCPUs (AMD EPYC).", "Our DFT code, HSE06 single point (8 atoms, 64 k-points): 16 s on 16 vCPUs (AMD EPYC).", "Our DFT code, r²SCAN single point with band energies (8 atoms, 128 k-points, bands at 4 k-points): 7 s on 4 vCPUs (AMD EPYC).", "Our DFT code, r²SCAN DFPT Γ-point phonons, permittivity and Born charges with their ground state (8 atoms, 100 k-points, further k-points of its own for the field's response): 27 s on 16 vCPUs (AMD EPYC).", "Our DFT code, r²SCAN DFPT Γ-point phonons with their ground state (8 atoms, 384 k-points): 41 s on 16 vCPUs (AMD EPYC).", "pydefect, finite-size charge corrections, 8 runs: 2 s each on 4 vCPUs, summing to 16 s.", "Its runs, timed or not, include those on the perfect crystal, and the semilocal search for the defect's structures."]}}